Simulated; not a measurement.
{"formula": "Ba5Al5P", "space_group": "P-6m2", "property": "orbital make-up of the electronic states", "method": {"name": "r²SCAN, with Löwdin's projections of the states", "program": "our DFT code", "known_error": "In our tests on 61 crystals, our DFT code and VASP agreed within 0.05 eV on a centre and 1 point on a share nine times in ten, but another choice of orbitals often changes a share by 10 to 60% of itself, and typically moves a centre by 0.1 eV, or by 0.3 for an early metal's d and 0.7 for a metal's p."}, "notes": ["Our DFT code projects the states on free atoms' orbitals, made orthogonal by Löwdin's method, and our own script averages over energy, so counts and shares are approximate.", "A shell's centre is the mean energy of the middle 80% of its filled states, over all its element's atoms, and its marks are the means around their 10% and 90% points. Its count includes its share of the bonds, so a formally empty shell has one too.", "Energies are from the Fermi level, and states are counted down to −17 eV. A shell may have gaps between its marks, so its centre is a mean and needn't be a level. Weight in a distant band can pull a mark far out, and the centre too.", "Densities of states are of both spins, and are converged to about 5%, except beside narrow peaks and in dips. Those at the Fermi level are averaged over about 0.1 eV, so beside a steep edge they take in its tail.", "The rest of the states lies in shells that aren't named, such as most elements' outer s, or in no orbital, as between the atoms. Most metals' empty p shells aren't projected on, so their neighbours' counts and shares take in part of that weight.", "The empty d shell of Ba is projected on for the shares, and not for the counts.", "The d shell of Ba is wide enough to take in part of the neighbours' states, so its weight at the Fermi level can be too high.", "These states are calculated without spin–orbit coupling, which would split Ba 5p."], "structure": {"cell": {"a": 5.949, "c": 11}, "sites": [["Ba", "1a", 0, 0, 0], ["Ba", "2h", "1/3", "2/3", 0.3115], ["Ba", "2i", "2/3", "1/3", 0.21], ["Al", "2g", 0, 0, 0.3184], ["Al", "3k", 0.8235, 0.1765, 0.5], ["P", "1c", "1/3", "2/3", 0]], "relaxed_in": "r²SCAN", "starting_structure": "a calculated one, made by putting other elements into a structure from the Materials Project or the Crystallography Open Database and relaxing it with the learned potential PET-OMat"}, "values": {"filled_shells": {"Ba 5p": {"electrons_per_atom": 5.9, "centre_eV": -14.4, "lower_mark_eV": -15.1, "upper_mark_eV": -13.8}, "Al 3p": {"electrons_per_atom": 2.7, "centre_eV": null, "lower_mark_eV": null, "upper_mark_eV": -0.7}, "P 3p": {"electrons_per_atom": 4.8, "centre_eV": -2.03, "lower_mark_eV": -2.5, "upper_mark_eV": -1.5}}, "states_at_the_fermi_level_per_eV_per_atom": 0.2, "mean_states_per_eV_per_atom_in_ranges_from_the_fermi_level": {"−1.5 to 0 eV": 0.45, "−0.3 to 0 eV": 0.21, "0 to 0.3 eV": 0.47, "0 to 1.5 eV": 0.68}, "shares_at_the_fermi_level_percent": {"Ba 5d": 59, "Al 3p": 30, "P 3p": 1, "the rest": 10}, "states_at_the_fermi_level_per_eV_per_atom_of_its_element": {"Ba 5d": 0.27, "Al 3p": 0.13, "P 3p": 0.032}}, "ground_state": {"method": "r²SCAN", "program": "our DFT code", "energy_above_hull_meV_per_atom": 40, "magnetic_order": "none"}, "notes_on_the_results": {"notes": ["Part of Al 3p lies far down, among the s bands, which pull its lower mark down to −7.2 eV, and can pull its centre too, which comes out at −2.36 eV, so neither is given as a value.", "Within 1.5 eV of the Fermi level the density of states, per eV and atom and averaged over about 0.1 eV, is highest (1.09) at +1.05 eV. It stays above half of that from +0.18 to +1.33 eV. Within 1.5 eV of the Fermi level it is lowest (0.16) at −0.05 eV."]}, "run_times": {"this_property": ["Our DFT code, r²SCAN single point with density of states, 2 runs (11 atoms, 196 k-points, 1,014-point k-mesh for the density of states): 18 to 28 s each on 16 vCPUs (AMD EPYC).", "Of these, the runs added for the analysis of the shells (methods run: r²SCAN) used 7.5 vCPU-minutes.", "Of these, the runs added for the analysis of the Fermi level (methods run: r²SCAN) used 4.8 vCPU-minutes.", "A calculation may also rest on runs that weren't added for it."]}}